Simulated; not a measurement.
{"formula": "YbMnSi", "space_group": "Pnma", "property": "electric field gradients and quadrupole couplings", "method": {"name": "r²SCAN", "program": "dft", "known_error": "In our tests on 74 crystals, none a known magnet or with a U, 83 quadrupole couplings lay typically 10% from the measured ones, but small ones can be far off, and in four salts with nearly degenerate d orbitals Fe's Mössbauer splittings were mostly 1.6 to 3 times too large."}, "notes": ["The gradients are for atoms at rest. Vzz is the tensor's principal value of largest size. A coupling is the size of eQVzz/h, for the isotope's tabulated quadrupole moment Q (Stone, IAEA, INDC(NDS)-0833, 2021).", "Spin–orbit coupling is left out, which can move the gradients at and beside Yb. In our tests it moved some heavy elements' by next to nothing, and Bi's in Bi₂Se₃ by over half.", "The gradients are those of the magnetic state, whose order, uneven filling of the orbitals or slight distortion can give a site a gradient or an asymmetry that the structure's symmetry forbids. Where it makes a site's atoms differ, the largest is given. An NQR line leaves out the hyperfine field of that order, which would split it.", "The remaining notes are on the crystal's structure and ground state.", "r²SCAN binds trivalent Yb too weakly, by about 0.6 eV for each Yb atom beyond its usual error, and divalent YbCl₂ by 0.4, in our tests against measurement. It also puts Yb's filled 4f levels too high, which narrows the gap of a compound of divalent Yb or closes it.", "r²SCAN can give a metal moments that are too large, or that the real one lacks, and can choose the wrong order.", "r²SCAN's large moments on Mn made several metals' volumes over 5% too large in our tests."], "caution": "Some of these results are doubtful; see the notes after them.", "values": {"sites": {"Yb": {"Vzz_1e21_V_per_m2": null}, "Mn": {"Vzz_1e21_V_per_m2": 1.5, "asymmetry": 0.95, "Vzz_axis": "at 72° to its shortest bond (to Si)", "isotope": "55Mn", "quadrupole_coupling_size_MHz": 12.0, "highest_NQR_line_MHz": 3.19}, "Si": {"Vzz_1e21_V_per_m2": 1.37, "asymmetry": 0.46}}}, "structure": {"cell": {"a": 7.057, "b": 4.204, "c": 7.734}, "sites": [["Yb", "4c", 0.0131, 0.25, 0.1858], ["Mn", "4c", 0.1425, 0.25, 0.5649], ["Si", "4c", 0.2817, 0.25, 0.8892]], "relaxed_in": "r²SCAN", "starting_structure": "a measured one from the Crystallography Open Database"}, "ground_state": {"method": "r²SCAN", "program": "dft", "energy_above_hull_meV_per_atom": 0, "magnetic_order": "antiferromagnetic"}, "notes_on_the_results": {"notes": ["In 10²¹ V/m², Vzz comes out as +5.71 (asymmetry 0.59) at Yb. That isn't given as a value, since the f shell may be partly filled, and this calculation can't be relied on for which of its orbitals are filled.", "By Löwdin's projections, Mn's d orbitals hold 5.53 electrons, and dxy + dx²−y² − (dxz + dyz)/2 − dz² is +0.05, with z along the axis of Vzz. These counts move charge from anions to cations, so they compare only between sites with like neighbours, and to about 0.03 electron. A positive imbalance makes Vzz more positive, but uneven p orbitals, which aren't counted, often outweigh it.", "At Si, a coarser mesh of k-points may change the gradient by up to a quarter, or by 0.04 × 10²¹ V/m² where it is small.", "Where the asymmetry is near 1, Vzz's sign and axis say little.", "The remaining notes are on the crystal's structure and ground state.", "Its volume ends 7% larger than in the measured structure from which it began, which is beyond the usual error.", "Learned potentials relaxed some other structures of this formula and put them higher, and DFT didn't calculate them, so one may still be lower.", "Spin–orbit coupling takes the ground state's density of states at the Fermi level from 0.71 to 2.31 per eV per atom. So large a change may come from a sharp peak, and is then unreliable."]}, "run_times": {"this_property": ["r²SCAN single point with electric field gradients, 2 runs (12 atoms, spin-polarised): 1.9 min (400 k-points) and 5.1 min (792 k-points) on 16 vCPUs (AMD EPYC).", "r²SCAN single point (12 atoms, 400 k-points, spin-polarised): 2.2 min on 16 vCPUs (AMD EPYC).", "Together these used 2.5 vCPU-hours."]}}